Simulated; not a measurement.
{"formula": "C8H10Br2N6O2Zn", "space_group": "P-1", "property": "band gap", "method": {"name": "HSE06, without phonons or spin–orbit coupling, but for the values that name the coupling", "program": "dft", "known_error": "In our tests on crystals of molecules or rare-gas atoms, HSE06's gap was 2 to 4.6 eV narrower than our G₀W₀'s and 3.8 narrower than one measured band gap, though 0.3 above one edge of absorption."}, "notes": ["Coordinates of k are in the reciprocal axes of the conventional cell."], "structure": {"cell": {"a": 7.087, "b": 7.805, "c": 11.916, "alpha": 86.42, "beta": 75.35, "gamma": 87.97}, "sites": [["Zn", "2i", 0.1362, 0.3581, 0.2463], ["C", "2i", 0.0023, 0.7896, 0.073], ["C", "2i", 0.0247, 0.718, 0.9636], ["C", "2i", 0.0631, 0.0299, 0.355], ["C", "2i", 0.1625, 0.1171, 0.8848], ["C", "2i", 0.2809, 0.1678, 0.0496], ["C", "2i", 0.285, 0.8173, 0.405], ["C", "2i", 0.3806, 0.1065, 0.358], ["C", "2i", 0.4264, 0.9347, 0.3899], ["O", "2i", 0.0984, 0.936, 0.6641], ["O", "2i", 0.4112, 0.1472, 0.1021], ["N", "2i", 0.1073, 0.8649, 0.3899], ["N", "2i", 0.1163, 0.262, 0.0944], ["N", "2i", 0.1856, 0.63, 0.916], ["N", "2i", 0.2024, 0.1509, 0.3419], ["N", "2i", 0.2994, 0.0952, 0.9454], ["N", "2i", 0.4868, 0.7734, 0.6553], ["H", "2i", 0.0065, 0.7732, 0.393], ["H", "2i", 0.1134, 0.7683, 0.1203], ["H", "2i", 0.1901, 0.0556, 0.803], ["H", "2i", 0.2016, 0.5753, 0.8391], ["H", "2i", 0.297, 0.6165, 0.9549], ["H", "2i", 0.3034, 0.6837, 0.4304], ["H", "2i", 0.3501, 0.8059, 0.6485], ["H", "2i", 0.4184, 0.0129, 0.9195], ["H", "2i", 0.4301, 0.0995, 0.5991], ["H", "2i", 0.4878, 0.3471, 0.3141], ["Br", "2i", 0.1456, 0.4828, 0.6468], ["Br", "2i", 0.3891, 0.5689, 0.1813]], "relaxed_in": "r²SCAN+rVV10", "starting_structure": "a measured one from the Crystallography Open Database"}, "values": {"band_gap_eV": 4.49, "gap_type": "indirect", "valence_top_at": "zone-boundary point k = (0.5, 0, 0.5)", "conduction_bottom_at": "zone-boundary point k = (0, 0, 0.5)", "least_direct_gap_eV": 4.52, "least_direct_gap_at": "zone-boundary point k = (0.5, 0, 0.5)", "band_gap_with_spin_orbit_eV": 4.49}, "ground_state": {"method": "r²SCAN+rVV10", "program": "dft", "energy_above_hull_meV_per_atom": 98, "band_gap_eV": 3.64, "magnetic_order": "none"}, "notes_on_the_results": {"notes": ["Spin–orbit coupling doesn't change the gap in r²SCAN on this structure, and so is taken not to change HSE06's.", "The remaining notes are on the crystal's structure and ground state.", "Its volume ends 5% smaller than in the measured structure from which it began. The calculation leaves out thermal and zero-point expansion."]}, "run_times": {"this_property": ["HSE06 single point with band energies (58 atoms, 12 k-points, bands at 6 k-points): 30 s on 32 vCPUs (AMD EPYC).", "r²SCAN single point, 2 runs (58 atoms): 7 s (18 k-points) and 47 s (72 k-points) on 16 vCPUs.", "r²SCAN single point with band energies, 3 runs (58 atoms, 18 k-points): from 15 s (bands at 15 k-points) to 53 s (bands at 96 k-points) on 16 vCPUs (Intel Xeon), summing to 96 s.", "r²SCAN+SOC single point with band energies (58 atoms, 18 k-points, with a search for the band edges over many further k-points): 46 s on 16 vCPUs (Intel Xeon).", "Together these used 68 vCPU-minutes.", "Of these, the runs added for a study of the band edges with spin–orbit coupling (methods run: r²SCAN, r²SCAN+SOC) used 52 vCPU-minutes.", "A calculation may also rest on runs that weren't added for it."]}}